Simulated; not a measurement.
{"formula": "Pt6AuSn", "space_group": "P4/mmm", "property": "Mössbauer parameters", "of": {"nucleus": "119Sn"}, "method": {"name": "r²SCAN", "program": "dft", "known_error": "In our tests its isomer shifts missed 27 measured ones by 0.12 mm/s on average, and its splittings were typically a quarter off, and too large for tin(II)."}, "notes": ["The parameters are for atoms at rest. Velocities are for the γ ray of 23.87 keV. The splitting has the sign of eQVzz, for the excited level's tabulated quadrupole moment Q of −132 mb (Stone, IAEA, INDC(NDS)-0833, 2021).", "The isomer shift is against CaSnO₃ or SnO₂, from the density at the nucleus by a straight line that is fitted to the measured shifts of 27 sites. How well it ranks similar crystals hasn't been tested.", "Spin–orbit coupling is left out, which can move the gradients at and beside Pt, Au and Sn. In our tests it moved some heavy elements' by next to nothing, and Bi's in Bi₂Se₃ by over half."], "values": {"sites": {"Sn": {"isomer_shift_mm_per_s": 1.16, "quadrupole_splitting_mm_per_s": 0.2, "Vzz_1e21_V_per_m2": -2.4, "asymmetry": 0, "Vzz_axis": "along c"}}}, "structure": {"cell": {"a": 4.002, "c": 8.007}, "sites": [["Pt", "1a", 0, 0, 0], ["Pt", "1b", 0, 0, 0.5], ["Pt", "4i", 0, 0.5, 0.2524], ["Au", "1c", 0.5, 0.5, 0], ["Sn", "1d", 0.5, 0.5, 0.5]], "relaxed_in": "r²SCAN", "starting_structure": "a calculated one from the Alexandria database"}, "ground_state": {"method": "r²SCAN", "program": "dft", "energy_above_hull_meV_per_atom": 50, "magnetic_order": "none"}, "notes_on_the_results": {"notes": ["By Löwdin's projections, Sn's valence shell holds 1.36 s and 2.64 p electrons, of which the p orbital along the axis of Vzz holds 0.90 electrons, and the two across it 0.87 each on average. These counts move charge from anions to cations, so they compare only between sites with like neighbours, and to about 0.03 electron. In our tests an imbalance of under 0.2 electron followed the gradient poorly. In a few test crystals an s electron was worth about +3.6 mm/s of shift, and a p electron −0.4."]}, "run_times": {"this_property": ["r²SCAN single point with electric field gradients (8 atoms, 3,072 k-points): 19 s on 16 vCPUs (AMD EPYC).", "r²SCAN single point with electric field gradients (8 atoms, 1,440 k-points): 30 s on 4 vCPUs (AMD EPYC).", "r²SCAN single point (8 atoms, 648 k-points): 21 s on 4 vCPUs (AMD EPYC).", "Together these used 8.5 vCPU-minutes."]}}